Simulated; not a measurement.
{"material": "amorphous SiO₂/largely crystalline HfO₂ with an oxide layer of Be", "family": "dipole layers between amorphous silica and largely crystalline hafnia", "design": {"dopant": "Be", "codopant": null, "share": 50}, "added_cations_1e14_per_cm2": {"Be": 7.26}, "method": "Learned potentials made this structure. NEP89 quenched the two films, and PET-MAD relaxed them, and then, with every mass set to 25 u, melted the middle of the stack at 5000 K, held it at 3200 K for 4.5 ps, cooled it to 1400 K in 9 ps and then to 100 K, and relaxed it. r²SCAN at 500 eV (PAW, Γ point, dipole correction) then relaxed it for up to 12 steps, towards 0.12 eV/Å. Atoms tagged 0 stayed where the potentials put them, and those tagged 2 moved as one body. The undoped stacks' and crystalline oxides' values were calculated beforehand in the DFT code, with the same PAW files. A threshold shift is the vacuum step of a blank, which is the same stack with a layer of HfO₂, less this stack's.", "check_against_measurements": "This method missed its check: for six elements, differences between mean shifts were 0.32 V off, where 0.25 was allowed and predicting no change gives 0.44. That supports a large change's direction, and not its size. The other quantities are unchecked. No measured shift was compared for Be.", "limits": "There is no silicon channel, gate metal or fixed charge, and the layer was put at the interface by hand. The potentials have no explicit long-range electrostatics. PET-MAD's energies favour large dipoles more than r²SCAN's do, so it probably exaggerates differences between layers. The slab's free faces can set its gap. The melt's height is fixed by an assumed volume for each oxide, which the added thickness mostly repeats.", "note": "This is one small glass. Its step scatters from glass to glass by 0.6 to 1.2 V, depending on the layer, so only the mean of many is a prediction. A state's shares are as the DFT code divides it among the atoms, and another division would give other shares.", "zero_of_the_shifts": "The blank only adds HfO₂ to HfO₂, which should shift nothing, yet its vacuum step lies 0.26 ± 0.05 V from that of the stack with no layer, for an unknown cause. So the zero of these shifts is unsure by about that much, and those from the blank were mostly more negative than the measured ones.", "threshold_shift_of_all_cells_V": {"mean": 0.151, "standard_error": 0.078, "cells": 127, "mean_from_the_stack_with_no_layer": 0.411}, "r2SCAN": {"vacuum_step_hafnia_less_silica_eV": -0.552, "slab_gap_eV": 4.524, "highest_filled_state_shares": {"Si": 0.0, "O": 0.93, "Hf": 0.05, "Be": 0.02}, "lowest_empty_state_shares": {"Si": 0.0, "O": 0.44, "Hf": 0.55, "Be": 0.01}, "threshold_shift_V": -0.988, "largest_force_left_eV_per_angstrom": 0.068, "dopants": {"Be": {"effective_coordination_number": 3.2, "oxygen_bond_angstrom": 1.586, "share_of_its_oxygens_on_Si": 0.1, "share_of_its_oxygens_on_Hf": 0.95}}, "Si_O_Si_bridges": 45, "oxygens_on_one_Si": 6, "O_O_bonds": 0}, "structure_from_the_learned_potentials": {"cell_angstrom": [10.5, 10.5, 28.0], "elements": "Si O Si O O O O Si Si Si O Si Si O O O O O Si O O O Si Si O O Si O O Si Si O Si O O O O O Si O O Si O O O O O Si Si O O O O Si Si O O O O O O Si Si O O O O Si O Si O O O Hf Hf O Hf Hf O Hf Hf O O O O O O O O O Hf Hf Hf O O O O O O O Hf Hf Hf Hf O O O O Hf O O O Hf O O Hf O O O O O Hf O O O O O Hf O O O O Hf O Hf Hf Hf Hf O O O O O Hf O O Be Be Be Be Be O Be O O O Be O Be O", "tags": "1111100100001101100111010101011000010011100001010010110000011100101110112221112112112111112221111212111212121111121222121121221211121111121112211111111111111111", "positions_angstrom": [[6.43, 6.937, 9.741], [9.866, 8.912, 13.407], [1.97, 4.283, 10.658], [0.088, 0.643, 16.829], [7.196, 0.396, 9.816], [4.228, 0.771, 6.084], [3.615, 0.023, 8.438], [10.224, 6.116, 10.206], [8.544, 1.323, 6.2], [1.654, 8.799, 6.704], [7.317, 7.693, 6.181], [6.32, 3.353, 6.236], [8.552, 9.845, 13.643], [7.21, 3.292, 10.125], [10.498, 6.438, 8.625], [7.915, 10.002, 12.151], [9.146, 4.937, 10.222], [3.289, 8.769, 6.535], [4.272, 9.977, 7.053], [6.748, 8.397, 10.356], [0.598, 1.029, 12.267], [3.32, 7.823, 16.912], [1.027, 1.058, 5.915], [5.864, 3.048, 9.266], [3.034, 5.487, 8.101], [4.857, 2.15, 10.191], [7.544, 6.204, 6.824], [9.809, 7.303, 11.232], [8.376, 9.32, 8.064], [4.864, 1.488, 11.703], [7.769, 4.561, 10.962], [3.107, 3.1, 7.21], [0.102, 6.146, 7.045], [7.594, 2.522, 5.651], [7.888, 10.376, 5.784], [7.919, 4.245, 12.524], [9.104, 5.886, 6.517], [1.35, 9.315, 8.246], [1.924, 1.874, 12.683], [9.765, 0.099, 10.02], [1.026, 5.546, 11.021], [2.081, 4.222, 7.745], [1.308, 1.248, 7.521], [0.946, 4.78, 6.738], [2.177, 1.953, 5.137], [1.837, 3.3, 11.91], [8.712, 1.345, 7.844], [6.789, 9.879, 11.024], [7.343, 9.203, 6.784], [6.665, 4.953, 6.243], [5.388, 10.445, 11.592], [1.139, 9.95, 5.657], [2.483, 9.616, 14.962], [4.106, 5.532, 9.296], [8.544, 0.18, 8.968], [5.803, 9.532, 7.176], [6.145, 2.661, 7.714], [0.892, 7.412, 6.396], [7.179, 6.339, 8.402], [6.763, 5.854, 10.902], [1.526, 3.707, 9.208], [0.571, 0.089, 10.96], [2.012, 0.276, 8.632], [4.918, 3.121, 5.399], [3.435, 4.957, 10.655], [10.025, 1.533, 5.555], [1.762, 0.777, 10.102], [0.236, 8.089, 12.354], [5.254, 4.498, 8.972], [3.613, 2.255, 5.91], [4.815, 6.968, 9.469], [1.264, 7.21, 13.247], [1.981, 9.622, 21.014], [8.987, 7.95, 22.144], [0.248, 5.514, 20.536], [0.101, 8.844, 18.538], [8.926, 2.602, 19.926], [3.819, 4.146, 17.402], [8.997, 4.524, 21.042], [0.59, 5.036, 16.606], [5.003, 7.698, 18.279], [7.238, 6.705, 22.272], [3.814, 5.926, 18.554], [8.05, 8.752, 17.521], [5.486, 1.558, 21.719], [7.274, 3.244, 15.436], [7.216, 3.752, 19.451], [0.437, 6.125, 18.582], [10.288, 3.264, 15.707], [4.182, 8.044, 14.049], [3.728, 0.223, 21.551], [7.23, 0.222, 21.563], [5.485, 7.959, 22.138], [0.878, 7.11, 16.357], [3.735, 3.542, 19.471], [8.985, 0.751, 14.308], [3.306, 5.693, 13.495], [3.74, 9.145, 22.854], [5.687, 5.108, 16.7], [8.988, 1.554, 21.734], [9.017, 1.715, 16.077], [6.652, 9.44, 16.293], [5.379, 1.846, 15.934], [3.748, 5.517, 20.534], [3.552, 8.675, 19.263], [1.987, 1.558, 21.716], [5.193, 9.722, 17.81], [1.976, 7.051, 20.338], [2.474, 7.438, 15.178], [3.833, 0.981, 19.629], [8.744, 2.759, 17.831], [5.853, 7.579, 16.384], [1.925, 2.652, 19.943], [5.498, 4.531, 21.031], [7.218, 1.261, 19.797], [0.227, 0.22, 21.562], [5.478, 7.05, 20.332], [3.738, 6.703, 22.275], [2.966, 5.349, 15.936], [0.233, 9.14, 22.863], [5.74, 2.426, 12.686], [7.422, 4.347, 17.432], [7.227, 9.143, 22.863], [3.449, 1.93, 16.637], [1.997, 4.528, 21.033], [0.238, 6.699, 22.281], [1.814, 3.815, 17.698], [7.253, 5.515, 20.534], [0.199, 3.545, 19.687], [5.568, 2.841, 17.741], [9.058, 5.534, 16.894], [5.487, 9.623, 21.002], [6.426, 3.956, 13.792], [0.32, 0.985, 19.597], [1.992, 0.686, 16.096], [9.101, 7.305, 18.21], [5.545, 2.52, 19.92], [1.984, 7.954, 22.143], [5.822, 5.885, 14.148], [7.154, 0.905, 16.452], [4.571, 3.48, 14.859], [8.991, 7.047, 20.336], [8.981, 9.618, 21.017], [1.851, 7.893, 18.387], [3.378, 1.267, 12.363], [5.016, 0.046, 15.093], [4.039, 9.513, 14.516], [1.71, 5.713, 13.263], [4.571, 6.649, 13.607], [3.786, 10.145, 18.595], [3.534, 4.649, 14.66], [7.308, 6.161, 18.595], [0.749, 3.364, 14.548], [1.018, 4.833, 14.327], [1.054, 9.124, 11.4], [7.531, 9.046, 14.567], [5.83, 6.256, 15.696], [2.19, 10.195, 17.846], [0.503, 10.42, 18.316], [1.688, 2.12, 14.277]]}, "structure_after_r2SCAN": {"cell_angstrom": [10.5, 10.5, 28.0], "elements": "Si O Si O O O O Si Si Si O Si Si O O O O O Si O O O Si Si O O Si O O Si Si O Si O O O O O Si O O Si O O O O O Si Si O O O O Si Si O O O O O O Si Si O O O O Si O Si O O O Hf Hf O Hf Hf O Hf Hf O O O O O O O O O Hf Hf Hf O O O O O O O Hf Hf Hf Hf O O O O Hf O O O Hf O O Hf O O O O O Hf O O O O O Hf O O O O Hf O Hf Hf Hf Hf O O O O O Hf O O Be Be Be Be Be O Be O O O Be O Be O", "tags": "1111100100001101100111010101011000010011100001010010110000011100101110112221112112112111112221111212111212121111121222121121221211121111121112211111111111111111", "positions_angstrom": [[6.398, 6.954, 9.714], [9.531, 8.89, 13.36], [1.924, 4.335, 10.661], [-0.351, 0.579, 16.797], [7.148, 0.426, 9.74], [4.228, 0.771, 6.084], [3.615, 0.023, 8.438], [10.144, 6.121, 10.193], [8.544, 1.323, 6.2], [1.654, 8.799, 6.704], [7.317, 7.693, 6.181], [6.32, 3.353, 6.236], [8.225, 9.829, 13.611], [7.134, 3.299, 10.157], [10.498, 6.438, 8.625], [7.652, 10.06, 12.115], [9.088, 4.919, 10.282], [3.289, 8.769, 6.535], [4.272, 9.977, 7.053], [6.692, 8.435, 10.259], [0.461, 1.11, 12.21], [2.859, 7.735, 16.886], [1.027, 1.058, 5.915], [5.815, 3.051, 9.262], [3.034, 5.487, 8.101], [4.731, 2.196, 10.142], [7.544, 6.204, 6.824], [9.666, 7.346, 11.132], [8.376, 9.32, 8.064], [4.69, 1.471, 11.632], [7.681, 4.572, 11.004], [3.107, 3.1, 7.21], [0.102, 6.146, 7.045], [7.594, 2.522, 5.651], [7.888, 10.376, 5.784], [7.705, 4.262, 12.573], [9.104, 5.886, 6.517], [1.35, 9.315, 8.246], [1.774, 1.937, 12.689], [9.726, 0.078, 10.03], [0.954, 5.584, 11.031], [2.081, 4.222, 7.745], [1.308, 1.248, 7.521], [0.946, 4.78, 6.738], [2.177, 1.953, 5.137], [1.742, 3.353, 11.9], [8.712, 1.345, 7.844], [6.629, 9.918, 10.912], [7.343, 9.203, 6.784], [6.665, 4.953, 6.243], [5.174, 10.432, 11.39], [1.139, 9.95, 5.657], [2.027, 9.524, 14.945], [4.091, 5.544, 9.297], [8.544, 0.18, 8.968], [5.803, 9.532, 7.176], [6.145, 2.661, 7.714], [0.892, 7.412, 6.396], [7.179, 6.339, 8.402], [6.716, 5.891, 10.887], [1.509, 3.735, 9.209], [0.519, 0.096, 10.975], [2.012, 0.276, 8.632], [4.918, 3.121, 5.399], [3.396, 4.997, 10.656], [10.025, 1.533, 5.555], [1.734, 0.727, 10.11], [-0.022, 8.113, 12.347], [5.233, 4.512, 8.959], [3.613, 2.255, 5.91], [4.786, 6.983, 9.435], [0.895, 7.156, 13.255], [1.473, 9.519, 20.965], [8.479, 7.848, 22.096], [-0.26, 5.411, 20.487], [-0.369, 8.757, 18.469], [8.421, 2.507, 19.885], [3.322, 4.054, 17.361], [8.488, 4.422, 20.993], [0.054, 4.956, 16.546], [4.525, 7.616, 18.226], [6.73, 6.603, 22.223], [3.313, 5.834, 18.507], [7.572, 8.677, 17.48], [4.977, 1.456, 21.67], [6.896, 3.19, 15.419], [6.711, 3.647, 19.412], [-0.08, 6.032, 18.531], [9.854, 3.183, 15.614], [3.756, 7.965, 14.021], [3.22, 0.12, 21.502], [6.721, 0.12, 21.514], [4.976, 7.856, 22.089], [0.449, 6.99, 16.305], [3.226, 3.436, 19.427], [8.678, 0.724, 14.274], [2.903, 5.614, 13.42], [3.232, 9.042, 22.806], [5.213, 5.006, 16.626], [8.48, 1.452, 21.686], [8.583, 1.653, 16.05], [6.197, 9.357, 16.221], [4.933, 1.778, 15.855], [3.24, 5.414, 20.486], [3.069, 8.577, 19.232], [1.479, 1.456, 21.668], [4.728, 9.626, 17.764], [1.468, 6.949, 20.289], [2.066, 7.284, 15.142], [3.345, 0.87, 19.58], [8.287, 2.689, 17.799], [5.403, 7.493, 16.323], [1.416, 2.554, 19.915], [4.99, 4.428, 20.982], [6.715, 1.16, 19.751], [-0.281, 0.118, 21.513], [4.97, 6.948, 20.283], [3.229, 6.601, 22.226], [2.614, 5.236, 15.834], [-0.275, 9.038, 22.814], [5.609, 2.339, 12.627], [6.922, 4.251, 17.401], [6.719, 9.041, 22.814], [3.004, 1.881, 16.562], [1.489, 4.426, 20.984], [-0.27, 6.597, 22.232], [1.317, 3.77, 17.619], [6.745, 5.412, 20.485], [-0.301, 3.446, 19.648], [5.1, 2.756, 17.684], [8.554, 5.455, 16.841], [4.978, 9.521, 20.954], [6.134, 3.912, 13.752], [-0.169, 0.876, 19.547], [1.554, 0.596, 16.066], [8.599, 7.22, 18.173], [5.037, 2.412, 19.87], [1.476, 7.851, 22.094], [5.408, 5.811, 14.091], [6.708, 0.83, 16.365], [4.226, 3.368, 14.671], [8.482, 6.945, 20.288], [8.473, 9.515, 20.968], [1.374, 7.786, 18.343], [3.216, 1.297, 12.345], [4.55, -0.035, 15.051], [3.565, 9.418, 14.509], [1.306, 5.639, 13.185], [4.157, 6.584, 13.532], [3.312, 10.035, 18.554], [3.209, 4.558, 14.556], [6.803, 6.07, 18.547], [0.36, 3.325, 14.487], [0.561, 4.8, 14.252], [0.921, 9.145, 11.514], [7.165, 9.048, 14.51], [5.382, 6.168, 15.642], [1.741, 10.12, 17.796], [0.04, 10.335, 18.261], [1.417, 2.163, 14.258]]}, "run_times": ["melt and quench of 2 cells with the learned potential PET-MAD, 64 runs (160 atoms): 2,552 to 5,423 s each on 4 vCPUs (AMD EPYC, Intel Xeon).", "r²SCAN relaxation, 127 runs (160 atoms): 100 to 763 s each on 16 vCPUs (AMD EPYC, Intel Xeon).", "HSE06 single point, 4 runs (160 atoms): 381 to 795 s each on 16 vCPUs (AMD EPYC, Intel Xeon)."]}